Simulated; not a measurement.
{"formula": "Mg2Ga5", "space_group": "I4/mmm", "property": "electron–phonon coupling and superconductivity", "method": {"name": "Harmonic phonons and their coupling to the electrons by linear response in r²SCAN, without spin–orbit coupling, and then the isotropic Eliashberg equations, with an assumed μ* of 0.13, the conventional value (arXiv:cond-mat/9604124), which we take at the phonons' root mean square energy", "program": "dft", "known_error": "In our tests on 39 superconductors it gave 0.3 to 5.5 times the measured transition temperature, and typically 1.3 times, on 20 its λ was typically 1.5 times the value inferred from experiment, and a few metals that hardly superconduct, or don't, got transitions of up to 12 K."}, "notes": ["The mesh of phonons stands for a supercell 11 Å wide. The electrons' smearing of 0.4 eV, with which the phonons were calculated, can hide a weak charge-density wave. For the sums over the Fermi surface, the phonons and their coupling were interpolated onto a much denser mesh.", "A transition temperature of zero means that none was found down to 0.1 K.", "Our own script gets the gap at 0 K, which is Δ and not 2Δ, from the isotropic transition by Mitrović's fit, the coherence length from that gap, and the penetration depth from λ and the plasma energy, as means over directions for a crystal without defects."], "caution": "Some of these results are doubtful; see the notes after them.", "structure": {"cell": {"a": 8.568, "c": 7.067}, "sites": [["Mg", "8h", 0.2008, 0.2008, 0], ["Ga", "4e", 0, 0, 0.2055], ["Ga", "16n", 0, 0.2985, 0.3181]], "relaxed_in": "r²SCAN", "starting_structure": "a calculated one from the Materials Project"}, "values": {"electron_phonon_coupling_lambda": 0.38, "lambda_by_the_element_that_moves": {"Mg": 0.08, "Ga": 0.3}, "three_lowest_branches_share_of_lambda_percent": 20, "most_strongly_coupled_share_of_the_zone_that_gives_half_of_lambda_percent": 43, "superconducting_temperature_K": 0.14, "superconducting_temperature_at_other_mu_star_K": {"0.10": 0.39, "0.16": 0}, "superconducting_temperature_anisotropic_K": 0.16, "superconducting_temperature_by_mcmillans_formula_K": 0.17, "superconducting_temperature_by_allen_and_dynes_formula_K": 0.17, "superconducting_gap_meV": 0.021, "london_penetration_depth_nm": 47, "coherence_length_nm": 6400, "sommerfeld_coefficient_with_phonon_enhancement_mJ_per_K2_per_mol_of_formula_units": 4.7, "states_of_both_spins_at_fermi_level_per_eV_per_atom": 0.21, "plasma_energy_eV": 4.9, "root_mean_square_fermi_speed_1e6_m_per_s": 0.9, "coupling_weighted_logarithmic_mean_phonon_energy_meV": 14, "coupling_weighted_root_mean_square_phonon_energy_meV": 18, "lambda_times_mean_square_phonon_energy_meV2": 120, "phonon_energy_below_which_half_of_lambda_lies_meV": 15, "highest_phonon_energy_meV": 32}, "ground_state": {"method": "r²SCAN", "program": "dft", "energy_above_hull_meV_per_atom": 0, "magnetic_order": "none"}, "notes_on_the_results": {"notes": ["The anisotropic transition temperature is from equations that let the gap vary over the Fermi surface, and follow the density of states away from the Fermi level. At a quarter of that temperature, the middle 90% of the states at the Fermi level have gaps of 0.019 to 0.031 meV, a spread of 51% of their mean. With a transition under 1 K, that spread is unsure, and isn't among the values.", "With an eighth of the points on the mesh for the Fermi surface, λ comes out 9% higher, and the transition 0.1 K higher. That is usually mostly the coarser mesh's own error, and no error bar. The density of states on the mesh for the Fermi surface is 4% above the converged one, so λ is probably about as much too high. The figure that is given for the states at the Fermi level is the converged one, and not the mesh's. The phonons' own mesh wasn't refined. At q = (0.5, 0, 0.5) and q = (0.5, 0.5, 0) in the reciprocal axes of the cell that is given, where a distortion would double the primitive cell, the phonons are merely interpolated, so an instability there could be missed."]}, "run_times": {"this_property": ["r²SCAN single point, 2 runs (14 atoms): 6 s (32 k-points) and 16 s (7×7×7 k-mesh) on 4 vCPUs (AMD EPYC).", "r²SCAN relaxation (14 atoms, 144 k-points, 2 steps): 8 s on 16 vCPUs (AMD EPYC).", "r²SCAN DFPT electron–phonon coupling with its ground state, Boltzmann resistivity and Eliashberg equations (14 atoms, 108 k-points, 4-point q-mesh, 2,048-point fine k- and q-mesh): 75 min on 60 vCPUs (Intel Xeon).", "Together these used 75 vCPU-hours."]}}